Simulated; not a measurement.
{"material": "amorphous SiO₂ on monolayer WS₂", "family": "amorphous insulators on monolayer channels", "design": {"channel": "WS2", "host": "Si", "guest": "Si", "share": 0.1, "nitrogen": 0}, "what": "one periodic stack of amorphous SiO₂ and monolayer WS₂, with two interfaces", "formula": "W12H8O88S24Si42", "method": "A stack is periodic, with one perfect trigonal prismatic sheet of 12 formula units between the two faces of a film of the insulator. The film was melted and quenched alone by the learned potential PET-MAD, with every mass set to 25 u, and four hydrogens on each face, which extra anions balance (two H₂O in an oxide). Restraints kept it within 21 Å, the anions apart, and each hydrogen on an anion near its face. That potential, with D3's dispersion, laid the sheet on the film and set the stack's height. Then r²SCAN+rVV10 relaxed its atoms for up to about eight steps at Γ, and r²SCAN at one other k-point lined up the sheet and the film's middle by the potentials at their atoms. The insulator's edges are medians over 6 cells of the glass alone, which PET-MAD quenched and r²SCAN relaxed. They are from PBE0 with 1/ε∞ of exact exchange, in one snapshot of PET-MAD's zero-point and 300 K vibrations. The sheet is cut from the 2H crystal, as r²SCAN+rVV10 relaxes that. Its edges are the free sheet's in HSE06, each moved as spin–orbit coupling moves r²SCAN's. The code is our DFT code, but for the crystal, the spin–orbit shifts and the glass's ε∞, which are VASP's. VASP is version 6.6.1, in our patched build r9 for the channel, and its unpatched build for the permittivity. Stacks and cells of the glass are tested by their structures, with limits of our own, and those that fail are left out of the means. A stack fails if its film flew apart in the melt, if its film is polarised, if it holds a molecule of N₂, or if it partly crystallised. A cell of the glass fails for either of the last two reasons, and also counts as partly crystallised if neighbouring cations' bond-order vectors q₆ overlap by over 0.5 on average. One with a bond between two anions is also run in r²SCAN on 2×2×2 k-points, and fails unless it has a gap of at least 0.5 eV there. Any that fail several tests are counted under only one. The method's own check against measurements was made without these tests. A film counts as polarised if its ions' formal charges, such as −2 for O, add up to a dipole of over 15 e Å, or if its potential varies by over 1 eV with depth. That potential is r²SCAN's at the atoms, less the bulk glass's, averaged over each of six layers 3 Å deep, and without the part that the two surfaces share in the median of this design's films. In 1 of the 6 cells of the glass that count, the conduction edge passes over a different number of empty levels in the snapshot than at rest, so its shift with the vibrations is partly a change of level.", "check_against_measurements": {"summary": "This method failed its check, against 20 barriers for holes by photoemission on MoS₂ and WS₂ of one or more layers. A change of insulator was 1.31 eV off (root mean square), where 0.5 was allowed and predicting no change gives 1.28. The values were 1.0 eV off, and the worst, one each of TiO₂ and ZnO, 2.5 eV. Three changes of channel on silica were 0.95 eV off, against 0.57. Six conduction edges by internal photoemission were from 0.4 eV too low to 1.4 eV too high. These figures are from before hydrogen was tethered to the anions in the melt. The channel's gap, which the barrier for electrons subtracts, is unchecked, as are the density, the permittivity and the bonds.", "properties": {}}, "caveats": ["A stack has a gap if r²SCAN gives it over 0.3 eV at its one k-point. The others are averaged in, and the mean is unsound if they are the majority.", "By our own rule, a cell is partly crystallised if its cations' strongest Bragg peak is over half a perfect crystal's. Glassy ones have 0.15 to 0.4 of it, and some lie between.", "The hybrid's gaps of these glasses can miss those of real films by about 2 eV either way. Silica's is 9.9 eV against a measured 8.9 (Afanas'ev and Stesmans, 2000).", "The quick quench leaves defects in some films, such as molecules of water, or silicon with under four anions."], "caution": "Some of these results are doubtful; see the notes after them.", "against_photoemission": "In this design's mean, the barrier for holes is 0.89 eV above one group's measured value. In this design's estimate for four sheets, against channels of more than one layer, the insulator's conduction edge over the channel's valence edge is 0.59 eV above one group's measured value, and the barrier for holes is 0.77 eV above one group's measured value.", "this_stack": {"electron_barrier_ev": 3.28, "hole_barrier_ev": 4.46, "r2scan_gap_at_one_k_point_ev": 2.488}, "mean_of_all_stacks": {"electron_barrier_ev": 2.878, "hole_barrier_ev": 4.862, "percent_with_a_gap": 100.0}, "stacks_in_the_mean": "6 of 16", "partly_crystallised": false, "strongest_bragg_peak_of_the_cations": 0.202, "closest_pair_across_without_hydrogen": {"atoms": "S–O", "angstrom": 3.0}, "hydrogens_on_no_anion": 0, "oxygens_with_two_or_more_hydrogens": 1, "silicons_with_under_four_anions": 0, "quench_ps": 13.8, "structure_from_learned_potential": {"lattice_angstrom": [[10.97, 0.0, 0.0], [-5.485, 9.5, 0.0], [0.0, 0.0, 27.954]], "sites_fractional": [["W", 0.1732, 0.6622, 0.054], ["S", 0.8403, 0.3288, 0.9986], ["S", 0.8408, 0.3293, 0.1103], ["W", 0.3417, 0.9957, 0.0541], ["S", 0.0068, 0.6624, 0.9982], ["S", 0.0074, 0.6626, 0.1102], ["W", 0.1736, 0.163, 0.0538], ["S", 0.8412, 0.8295, 0.998], ["S", 0.8395, 0.8286, 0.1096], ["W", 0.3403, 0.4953, 0.0537], ["S", 0.0063, 0.162, 0.9982], ["S", 0.0071, 0.1622, 0.11], ["W", 0.5063, 0.8287, 0.0539], ["S", 0.1732, 0.4953, 0.9982], ["S", 0.1741, 0.4955, 0.1097], ["W", 0.507, 0.3289, 0.0536], ["S", 0.1747, 0.996, 0.9991], ["S", 0.1746, 0.9965, 0.1094], ["W", 0.6738, 0.6625, 0.0537], ["S", 0.3403, 0.3292, 0.9977], ["S", 0.3403, 0.3286, 0.1089], ["W", 0.8405, 0.9953, 0.0542], ["S", 0.5069, 0.6626, 0.9979], ["S", 0.5064, 0.6619, 0.1097], ["W", 0.6735, 0.1626, 0.0545], ["S", 0.3401, 0.8286, 0.998], ["S", 0.3399, 0.8287, 0.1097], ["W", 0.8405, 0.4957, 0.0543], ["S", 0.5079, 0.1624, 0.9981], ["S", 0.5067, 0.1631, 0.1101], ["W", 0.0064, 0.8282, 0.0543], ["S", 0.6745, 0.4959, 0.998], ["S", 0.6729, 0.4958, 0.1097], ["W", 0.0066, 0.3285, 0.0542], ["S", 0.6739, 0.996, 0.9985], ["S", 0.6731, 0.9951, 0.1101], ["O", 0.6803, 0.9826, 0.5188], ["O", 0.8015, 0.657, 0.6106], ["O", 0.2875, 0.9277, 0.2212], ["Si", 0.1879, 0.5844, 0.8209], ["O", 0.0938, 0.4262, 0.6384], ["Si", 0.8011, 0.6107, 0.4916], ["Si", 0.2538, 0.7006, 0.3316], ["O", 0.8184, 0.7412, 0.769], ["Si", 0.1873, 0.429, 0.5929], ["Si", 0.9217, 0.4601, 0.7659], ["Si", 0.285, 0.4446, 0.3267], ["O", 0.456, 0.817, 0.2158], ["O", 0.1986, 0.1039, 0.8405], ["O", 0.8912, 0.9002, 0.8437], ["O", 0.6791, 0.7946, 0.5781], ["O", 0.4746, 0.1959, 0.8044], ["O", 0.4094, 0.248, 0.6385], ["O", 0.5622, 0.2429, 0.7145], ["Si", 0.9554, 0.325, 0.6692], ["Si", 0.0738, 0.1762, 0.4388], ["O", 0.7084, 0.2145, 0.5501], ["Si", 0.4135, 0.9129, 0.2484], ["O", 0.9043, 0.7768, 0.4914], ["O", 0.3952, 0.3772, 0.8129], ["Si", 0.1878, 0.7001, 0.4355], ["O", 0.8913, 0.6079, 0.2326], ["Si", 0.3306, 0.2076, 0.8038], ["O", 0.5772, 0.6373, 0.6542], ["O", 0.3993, 0.2259, 0.3672], ["O", 0.5006, 0.0544, 0.3808], ["O", 0.7758, 0.1805, 0.3651], ["O", 0.4513, 0.0293, 0.5229], ["O", 0.0778, 0.8738, 0.2787], ["O", 0.6527, 0.1129, 0.7745], ["O", 0.9432, 0.1724, 0.6785], ["O", 0.6868, 0.9894, 0.6976], ["O", 0.2304, 0.646, 0.7668], ["O", 0.6057, 0.6602, 0.8311], ["O", 0.3249, 0.0192, 0.689], ["O", 0.4471, 0.4767, 0.3247], ["O", 0.0353, 0.2778, 0.47], ["Si", 0.7216, 0.7414, 0.6262], ["Si", 0.6349, 0.9696, 0.7524], ["O", 0.0606, 0.885, 0.7197], ["O", 0.1945, 0.6884, 0.8629], ["Si", 0.3658, 0.0757, 0.3894], ["O", 0.9924, 0.1447, 0.388], ["Si", 0.7473, 0.5332, 0.5703], ["O", 0.3456, 0.5617, 0.5999], ["O", 0.7555, 0.3774, 0.7812], ["O", 0.3587, 0.3981, 0.2111], ["O", 0.3005, 0.492, 0.4743], ["Si", 0.1945, 0.0374, 0.7087], ["O", 0.6886, 0.6949, 0.3694], ["O", 0.4456, 0.6018, 0.7584], ["Si", 0.3039, 0.9646, 0.493], ["Si", 0.4897, 0.353, 0.3303], ["O", 0.167, 0.9574, 0.5206], ["O", 0.2544, 0.5652, 0.3074], ["Si", 0.8111, 0.8059, 0.3342], ["O", 0.5574, 0.1277, 0.6311], ["O", 0.3637, 0.6701, 0.6829], ["O", 0.024, 0.0242, 0.4599], ["O", 0.4474, 0.2807, 0.2771], ["Si", 0.1617, 0.9604, 0.2303], ["O", 0.5479, 0.0692, 0.2536], ["O", 0.2501, 0.432, 0.3828], ["Si", 0.6194, 0.0909, 0.5123], ["Si", 0.4088, 0.5718, 0.6533], ["O", 0.667, 0.3879, 0.5983], ["O", 0.7124, 0.9092, 0.786], ["O", 0.2162, 0.1263, 0.2281], ["Si", 0.9327, 0.7663, 0.2475], ["O", 0.9995, 0.3238, 0.9022], ["O", 0.8686, 0.547, 0.5312], ["Si", 0.4423, 0.5442, 0.8121], ["O", 0.212, 0.3053, 0.2919], ["O", 0.825, 0.8797, 0.6587], ["O", 0.6615, 0.5606, 0.5265], ["O", 0.8255, 0.3083, 0.638], ["Si", 0.7526, 0.7992, 0.8092], ["O", 0.9511, 0.824, 0.3591], ["Si", 0.1359, 0.4398, 0.4874], ["Si", 0.3342, 0.4205, 0.4295], ["O", 0.0204, 0.4638, 0.8115], ["Si", 0.0595, 0.9429, 0.8477], ["Si", 0.7704, 0.9548, 0.559], ["O", 0.9279, 0.982, 0.5452], ["O", 0.0113, 0.87, 0.1999], ["O", 0.1016, 0.6923, 0.3294], ["O", 0.6449, 0.44, 0.354], ["O", 0.3298, 0.4112, 0.6747], ["O", 0.9536, 0.3887, 0.7209], ["O", 0.3082, 0.5456, 0.8384], ["O", 0.0993, 0.5443, 0.4582], ["Si", 0.9768, 0.7681, 0.7607], ["O", 0.2772, 0.8098, 0.4776], ["Si", 0.6489, 0.0938, 0.4053], ["O", 0.4692, 0.8585, 0.7526], ["Si", 0.6519, 0.5491, 0.3961], ["O", 0.6526, 0.1554, 0.4583], ["O", 0.2542, 0.1495, 0.7527], ["O", 0.1553, 0.1192, 0.6687], ["Si", 0.3766, 0.6949, 0.7394], ["Si", 0.6917, 0.255, 0.6038], ["O", 0.1184, 0.4439, 0.5443], ["O", 0.7611, 0.5594, 0.4369], ["O", 0.0707, 0.8374, 0.809], ["O", 0.3329, 0.0613, 0.4458], ["Si", 0.308, 0.2789, 0.2523], ["O", 0.2881, 0.7122, 0.3893], ["O", 0.2029, 0.2876, 0.5955], ["Si", 0.6085, 0.2326, 0.769], ["O", 0.2321, 0.959, 0.36], ["O", 0.7, 0.9753, 0.411], ["O", 0.0745, 0.8896, 0.9001], ["O", 0.5, 0.4866, 0.4225], ["O", 0.786, 0.0515, 0.6057], ["Si", 0.0875, 0.8085, 0.3629], ["Si", 0.8137, 0.0228, 0.6607], ["O", 0.3633, 0.8335, 0.2996], ["O", 0.8025, 0.7529, 0.2788], ["O", 0.8116, 0.9534, 0.3306], ["Si", 0.2723, 0.2653, 0.6439], ["Si", 0.0104, 0.9355, 0.507], ["O", 0.0776, 0.7466, 0.4168], ["Si", 0.8292, 0.0642, 0.372], ["Si", 0.4643, 0.1583, 0.6686], ["O", 0.9634, 0.6186, 0.7504], ["O", 0.2443, 0.2518, 0.4379], ["H", 0.3793, 0.4914, 0.2197], ["H", 0.9373, 0.6016, 0.2041], ["H", 0.5183, 0.8652, 0.1894], ["H", 0.5308, 0.1453, 0.261], ["H", 0.1364, 0.731, 0.86], ["H", 0.9764, 0.3426, 0.8708], ["H", 0.1481, 0.9535, 0.9214], ["H", 0.0735, 0.4137, 0.9133]]}, "structure_after_r2scan": {"lattice_angstrom": [[10.97, 0.0, 0.0], [-5.485, 9.5, 0.0], [0.0, 0.0, 27.954]], "sites_fractional": [["W", 0.1919, 0.6551, 0.0516], ["S", 0.8589, 0.3219, 0.9956], ["S", 0.8592, 0.3221, 0.1079], ["W", 0.3605, 0.9887, 0.0521], ["S", 0.0254, 0.6556, 0.9956], ["S", 0.0254, 0.655, 0.1081], ["W", 0.1922, 0.1561, 0.0519], ["S", 0.8589, 0.822, 0.9955], ["S", 0.857, 0.8207, 0.1076], ["W", 0.3587, 0.4882, 0.0514], ["S", 0.0253, 0.1545, 0.9956], ["S", 0.0254, 0.1551, 0.1081], ["W", 0.5251, 0.8214, 0.0516], ["S", 0.1915, 0.4882, 0.9953], ["S", 0.1923, 0.4883, 0.1077], ["W", 0.5256, 0.3215, 0.0514], ["S", 0.1939, 0.9894, 0.9971], ["S", 0.193, 0.9892, 0.1078], ["W", 0.6918, 0.6551, 0.0514], ["S", 0.3586, 0.3215, 0.9952], ["S", 0.3595, 0.3219, 0.1072], ["W", 0.8588, 0.9882, 0.0518], ["S", 0.5252, 0.6553, 0.9952], ["S", 0.525, 0.6544, 0.1077], ["W", 0.6924, 0.1555, 0.0518], ["S", 0.3587, 0.8219, 0.9955], ["S", 0.3585, 0.8212, 0.1078], ["W", 0.859, 0.4886, 0.0517], ["S", 0.5261, 0.1548, 0.9955], ["S", 0.5262, 0.156, 0.1081], ["W", 0.0246, 0.8213, 0.0521], ["S", 0.6926, 0.4885, 0.9953], ["S", 0.6917, 0.4885, 0.1077], ["W", 0.0252, 0.3214, 0.0517], ["S", 0.6923, 0.9886, 0.9957], ["S", 0.6917, 0.9881, 0.1079], ["O", 0.6788, 0.9876, 0.5198], ["O", 0.7908, 0.6586, 0.6122], ["O", 0.2898, 0.9284, 0.2231], ["Si", 0.1784, 0.5881, 0.8221], ["O", 0.0799, 0.4251, 0.638], ["Si", 0.7962, 0.6155, 0.4927], ["Si", 0.2509, 0.7022, 0.3325], ["O", 0.809, 0.7444, 0.7691], ["Si", 0.1766, 0.4302, 0.5932], ["Si", 0.9138, 0.4639, 0.7671], ["Si", 0.2813, 0.446, 0.3265], ["O", 0.4737, 0.8345, 0.2205], ["O", 0.191, 0.1068, 0.8406], ["O", 0.8818, 0.9032, 0.8439], ["O", 0.6724, 0.7986, 0.5794], ["O", 0.4662, 0.2, 0.8042], ["O", 0.4, 0.2521, 0.6395], ["O", 0.5539, 0.245, 0.7144], ["Si", 0.945, 0.3268, 0.6707], ["Si", 0.0713, 0.1803, 0.4395], ["O", 0.7046, 0.2184, 0.5516], ["Si", 0.418, 0.9214, 0.2518], ["O", 0.9021, 0.7809, 0.4921], ["O", 0.3854, 0.3802, 0.8128], ["Si", 0.1835, 0.7045, 0.4358], ["O", 0.8894, 0.6062, 0.2394], ["Si", 0.3215, 0.2107, 0.804], ["O", 0.5656, 0.6399, 0.655], ["O", 0.3982, 0.2319, 0.3684], ["O", 0.4997, 0.0597, 0.3823], ["O", 0.7758, 0.1858, 0.3669], ["O", 0.449, 0.0333, 0.5232], ["O", 0.0788, 0.8779, 0.2802], ["O", 0.6439, 0.1158, 0.7747], ["O", 0.9335, 0.1746, 0.6806], ["O", 0.6752, 0.9919, 0.6975], ["O", 0.2203, 0.6494, 0.7679], ["O", 0.5962, 0.664, 0.8311], ["O", 0.3149, 0.0212, 0.6891], ["O", 0.4448, 0.4816, 0.325], ["O", 0.0309, 0.2826, 0.4694], ["Si", 0.7115, 0.7435, 0.6277], ["Si", 0.6249, 0.9721, 0.7527], ["O", 0.0507, 0.887, 0.7198], ["O", 0.1882, 0.6936, 0.864], ["Si", 0.3647, 0.0811, 0.3901], ["O", 0.9906, 0.1459, 0.3885], ["Si", 0.7394, 0.5369, 0.5712], ["O", 0.3343, 0.5633, 0.6009], ["O", 0.7468, 0.3801, 0.7813], ["O", 0.3532, 0.3944, 0.2101], ["O", 0.295, 0.497, 0.4741], ["Si", 0.1848, 0.0394, 0.709], ["O", 0.6875, 0.7001, 0.3695], ["O", 0.435, 0.6046, 0.7587], ["Si", 0.3011, 0.9687, 0.4935], ["Si", 0.4878, 0.3582, 0.331], ["O", 0.1642, 0.961, 0.5212], ["O", 0.2488, 0.566, 0.308], ["Si", 0.8099, 0.8116, 0.3342], ["O", 0.5452, 0.1292, 0.6306], ["O", 0.3513, 0.672, 0.6837], ["O", 0.0197, 0.0294, 0.4618], ["O", 0.4471, 0.2857, 0.2779], ["Si", 0.1632, 0.9602, 0.2311], ["O", 0.5444, 0.0805, 0.2603], ["O", 0.2463, 0.4327, 0.3827], ["Si", 0.6172, 0.0952, 0.5134], ["Si", 0.397, 0.574, 0.6543], ["O", 0.6577, 0.3903, 0.5985], ["O", 0.7044, 0.9127, 0.7855], ["O", 0.2159, 0.1257, 0.2288], ["Si", 0.9345, 0.7679, 0.2492], ["O", 0.006, 0.2531, 0.8847], ["O", 0.8616, 0.5506, 0.5327], ["Si", 0.4327, 0.5474, 0.8125], ["O", 0.2107, 0.3057, 0.2922], ["O", 0.8148, 0.8813, 0.6604], ["O", 0.6563, 0.5671, 0.5273], ["O", 0.8113, 0.308, 0.6412], ["Si", 0.7436, 0.8026, 0.8094], ["O", 0.9503, 0.8311, 0.3593], ["Si", 0.1305, 0.4443, 0.4872], ["Si", 0.3305, 0.425, 0.4298], ["O", 0.0109, 0.4679, 0.8131], ["Si", 0.0503, 0.9471, 0.8481], ["Si", 0.767, 0.9584, 0.5603], ["O", 0.9238, 0.983, 0.5471], ["O", 0.0141, 0.8652, 0.2008], ["O", 0.0997, 0.6962, 0.33], ["O", 0.643, 0.4457, 0.3548], ["O", 0.3172, 0.4131, 0.6756], ["O", 0.9489, 0.394, 0.7223], ["O", 0.2983, 0.5481, 0.8389], ["O", 0.0928, 0.5491, 0.4588], ["Si", 0.9676, 0.7715, 0.7613], ["O", 0.2741, 0.8142, 0.4778], ["Si", 0.6481, 0.0983, 0.4065], ["O", 0.4593, 0.8613, 0.7531], ["Si", 0.6491, 0.5546, 0.3966], ["O", 0.6528, 0.1605, 0.4595], ["O", 0.2452, 0.1524, 0.7527], ["O", 0.1448, 0.1209, 0.6691], ["Si", 0.3657, 0.6976, 0.7403], ["Si", 0.6822, 0.2574, 0.6049], ["O", 0.111, 0.446, 0.5441], ["O", 0.7566, 0.5636, 0.438], ["O", 0.0615, 0.8419, 0.8092], ["O", 0.3293, 0.0657, 0.4464], ["Si", 0.3063, 0.2794, 0.2524], ["O", 0.2838, 0.7131, 0.3903], ["O", 0.1936, 0.2897, 0.5959], ["Si", 0.5999, 0.2357, 0.7691], ["O", 0.2326, 0.9649, 0.3601], ["O", 0.6979, 0.9789, 0.412], ["O", 0.0657, 0.8914, 0.8999], ["O", 0.4967, 0.4928, 0.4227], ["O", 0.7824, 0.0557, 0.6067], ["Si", 0.0868, 0.8149, 0.3625], ["Si", 0.805, 0.0254, 0.6621], ["O", 0.3638, 0.8358, 0.3018], ["O", 0.8036, 0.76, 0.2788], ["O", 0.8083, 0.9581, 0.3309], ["Si", 0.2618, 0.2676, 0.6447], ["Si", 0.0075, 0.9393, 0.5082], ["O", 0.0762, 0.7539, 0.4167], ["Si", 0.8271, 0.0678, 0.3729], ["Si", 0.4542, 0.1606, 0.669], ["O", 0.9547, 0.622, 0.7512], ["O", 0.2419, 0.2566, 0.4393], ["H", 0.4104, 0.493, 0.2171], ["H", 0.943, 0.5873, 0.2163], ["H", 0.5356, 0.8831, 0.1942], ["H", 0.5228, 0.1555, 0.2624], ["H", 0.1269, 0.733, 0.8634], ["H", 0.9753, 0.2972, 0.8615], ["H", 0.1417, 0.9533, 0.9208], ["H", 0.0847, 0.3307, 0.9006]]}, "definitions": "The barrier for holes is the channel's valence edge less the insulator's, and that for electrons is the insulator's conduction edge less the channel's. By our own rule, the glass's valence edge passes over one filled level for every 20 anions, which in oxides usually puts it 0.2 to 0.7 eV under the highest, and with nitrogen can put it further. Its conduction edge passes over up to as many empty levels that are spread over fewer than ten atoms.", "notes_on_the_results": {"caveats": ["The barriers rest on the dipoles of the film's faces, which the potential and the assumed amount of hydrogen set, and the standard errors leave that out. The potential feels no long-range field, and nothing keeps a film unpolarised. So a stack's barriers are for the film's middle, between faces whose own can differ by up to 1 eV in the stacks that count. An insulator that is grown on a sheet may meet it quite differently, and its screening of the sheet's gap isn't included."]}, "run_times": ["r²SCAN and HSE06 on the channel in our DFT code, 2 runs (3 to 12 atoms): 22 to 28 s each on 16 vCPUs (AMD EPYC, Intel Xeon).", "melt, quench and vibrations of the glass with PET-MAD, 6 runs (117 atoms): 2,438 to 2,602 s each on 4 vCPUs (AMD EPYC).", "r²SCAN relaxation of the glass in our DFT code, 6 runs (117 atoms): 114 to 294 s each on 16 vCPUs (AMD EPYC, Intel Xeon).", "levels of the glass in our DFT code, once with HSE06 and twice with dielectric-dependent PBE0, 6 runs (117 atoms): 205 to 374 s each on 16 vCPUs (AMD EPYC, Intel Xeon).", "melt and quench of the film with PET-MAD, 16 runs (138 atoms): 1,742 to 2,291 s each on 4 vCPUs (AMD EPYC).", "relaxation of the sheet on the film with PET-MAD and D3, 16 runs (174 atoms): 296 to 808 s each on 4 vCPUs (AMD EPYC, Intel Xeon).", "r²SCAN+rVV10 relaxation of the stack in our DFT code, 16 runs (174 atoms): 62 to 359 s each on 16 vCPUs (AMD EPYC, Intel Xeon)."]}